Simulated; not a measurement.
{"formula": "NiPt", "space_group": "Cmcm", "property": "electric field gradients and quadrupole couplings", "method": {"name": "r²SCAN", "program": "our DFT code", "known_error": "These runs use our DFT code's usual PAW data, as the ground state did."}, "notes": ["The gradients are for atoms at rest. Vzz is the tensor's principal value of largest size. A coupling is the size of eQVzz/h, for the isotope's tabulated quadrupole moment Q (Stone, IAEA, INDC(NDS)-0833, 2021).", "Spin–orbit coupling is left out, which can move the gradients at and beside Pt. In our tests it moved some heavy elements' by next to nothing, and Bi's in Bi₂Se₃ by over half.", "We haven't compared a gradient at Pt with measurement, so the known error doesn't cover it.", "The gradients are those of the magnetic state, whose order, uneven filling of the orbitals or slight distortion can give a site a gradient or an asymmetry that the structure's symmetry forbids. Where it makes a site's atoms differ, the largest is given. An NQR line leaves out the hyperfine field of that order, which would split it.", "The remaining notes are on the crystal's structure and ground state.", "r²SCAN can give a metal moments that are too large, or that the real one lacks, and can choose the wrong order."], "caution": "Some of these results are doubtful; see the notes after them.", "structure": {"cell": {"a": 2.691, "b": 9.783, "c": 4.042}, "sites": [["Ni", "4c", 0, 0.0722, 0.25], ["Pt", "4c", 0, 0.3323, 0.25]], "relaxed_in": "r²SCAN", "starting_structure": "a calculated one from the Alexandria database"}, "values": {"sites": {"Ni": {"Vzz_1e21_V_per_m2": -1.26, "asymmetry": 0.71, "isotope": "61Ni", "quadrupole_coupling_size_MHz": 4.93, "highest_NQR_line_MHz": 2.67}, "Pt": {"Vzz_1e21_V_per_m2": -9.61, "asymmetry": 0.08, "Vzz_axis": "along a (towards a neighbouring Pt)"}}}, "ground_state": {"method": "r²SCAN", "program": "our DFT code", "energy_above_hull_meV_per_atom": 93, "magnetic_order": "ferromagnetic"}, "notes_on_the_results": {"notes": ["By Löwdin's projections in our DFT code, Pt's d orbitals hold 9.05 electrons, and dxy + dx²−y² − (dxz + dyz)/2 − dz² is +0.04, with z along the axis of Vzz. These counts move charge from anions to cations, so they compare only between sites with like neighbours, and to about 0.03 electron. A positive imbalance makes Vzz more positive, but uneven p orbitals, which aren't counted, often outweigh it.", "The gradient at Pt is what is left of large parts that cancel.", "The gradient at Ni is less sure than the known error says. In our repeats of gradients over 0.3 × 10²¹ V/m² that passed our other checks, our DFT code's and VASP's sizes differed by over a quarter at 17 of 48 sites of Ni, against 4% of the sites of most other elements.", "At Ni, a coarser mesh of k-points may change the gradient by up to a quarter, or by 0.04 × 10²¹ V/m² where it is small.", "The remaining notes are on the crystal's structure and ground state.", "The crystal lies 93 meV per atom above another structure of this formula, one from the Materials Project in space group P4/mmm."]}, "run_times": {"this_property": ["Our DFT code, r²SCAN single point with electric field gradients (4 atoms, 18,900 k-points, spin-polarised): 2.1 min on 16 vCPUs (Intel Xeon).", "Our DFT code, r²SCAN single point with electric field gradients on a coarser k-mesh as a check (4 atoms, 7,260 k-points, spin-polarised): 33 s on 16 vCPUs (Intel Xeon).", "Our DFT code, r²SCAN single point (4 atoms, 4,160 k-points, spin-polarised): 92 s on 16 vCPUs (AMD EPYC).", "Together these used 67 vCPU-minutes."]}}